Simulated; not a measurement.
{"formula": "Rb2Tl3PuO6", "space_group": "C2/m", "property": "relaxed structure and formation energy", "method": {"name": "r²SCAN", "program": "dft", "known_error": "On compounds of Pa to Cm in our tests, with or without rVV10, it missed over 50 measured formation enthalpies by 0.07 to 0.08 eV per atom and 147 volumes by 2.2% on average."}, "notes": ["A learned potential took the relaxation's first steps, and DFT finished it. No distortion of lower symmetry was looked for, except any that an order of spins or orbitals brings, so the crystal may be unstable against one.", "The values with spin–orbit coupling rest on a further run, with no atom moved and the spins started along c. All the others leave it out. With Pa to Cm we haven't tested the coupling's effect on the formation energy against measurement, and it can differ much between functionals and between programs.", "The hull is built from a list of measured and predicted phases of these elements, in the same method. Most of those were relaxed by a learned potential and then loosely by DFT, which in a few left the potential's cell as it was.", "In our tests the cohesive energies of Th to Cm missed by up to 1 eV per atom.", "Without spin–orbit coupling, which lowers free atoms of Tl, Pb, Bi and Po, the cohesive energy is too high.", "The density takes Pu's mass number as 244.", "A label such as Tl1 counts that element's sites, in the structure's order.", "The formation energy is relative to bcc Rb, hcp Tl, distorted δ-Pu (not its usual form, antiferromagnetic in r²SCAN, unlike the real metal) and O₂ molecules.", "Our list of phases has no other structure of this formula, so none was compared.", "A partly filled 5f shell has several states in r²SCAN, and a calculation can end in one that is up to 0.1 eV per atom above the lowest, with another gap and another ranking of the magnetic orders.", "The moments on plutonium are the spins alone, without the orbital moment, which opposes the spin and is usually as large or larger. The real moments on plutonium, and their order, may be quite different, or they may vanish.", "Plutonium has no stable isotope, so this crystal is radioactive.", "With spin–orbit coupling a gap in r²SCAN is usually too narrow, so it needn't be nearer the real one than the gap without.", "r²SCAN can choose the wrong magnetic order, or give one to a crystal that really has none."], "caution": "Some of these results are doubtful; see the notes after them.", "structure": {"cell": {"a": 6.749, "b": 12.048, "c": 6.352, "beta": 108.84}, "sites": [["Rb", "4g", 0, 0.1717, 0], ["Tl", "2c", 0, 0, 0.5], ["Tl", "4h", 0, 0.3516, 0.5], ["Pu", "2b", 0, 0.5, 0], ["O", "4i", 0.3279, 0, 0.2379], ["O", "8j", 0.1839, 0.3863, 0.1761]], "relaxed_in": "r²SCAN", "before_relaxation": {"source": "a calculated one from the Alexandria database", "space_group": "C2/m", "cell": {"a": 6.814, "b": 12.279, "c": 6.468, "beta": 108.98}, "sites": [["Rb", "4g", 0, 0.1721, 0], ["Tl", "2c", 0, 0, 0.5], ["Tl", "4h", 0, 0.3542, 0.5], ["Pu", "2b", 0, 0.5, 0], ["O", "4i", 0.3268, 0, 0.2289], ["O", "8j", 0.1845, 0.3865, 0.1776]]}}, "values": {"formation_energy_eV_per_atom": -1.705, "energy_above_hull_meV_per_atom": 25, "cohesive_energy_eV_per_atom": 4.04, "band_gap_eV": 1.44, "gap_is_direct": true, "least_direct_gap_eV": 1.44, "density_g_per_cm3": 7.64, "volume_Å3_per_atom": 20.37, "magnetic_order": "ferromagnetic", "kind_of_order_is_decided_in_this_method": false, "net_moment_μB_per_formula_unit": 1.0, "formation_energy_with_spin_orbit_eV_per_atom": -1.718, "band_gap_with_spin_orbit_eV": 1.23, "dimensions_of_bonding": 3, "is_polar": false, "nearest_neighbours_Å": {"Pu–O": 1.94, "Tl–O": 2.46, "Rb–O": 2.8}, "neighbours": {"Rb": "6 O (2 at 2.80, 2 at 2.93 and 2 at 3.05 Å)", "Tl1": "6 O (4 at 2.80 and 2 at 3.17 Å)", "Tl2": "4 O (2 at 2.46 and 2 at 2.76 Å) [TlO₄, all to one side, with angles of 67, 87, 100 and 163°]", "Pu": "6 O (4 at 1.94 and 2 at 2.18 Å) [PuO₆ octahedron, uneven bonds]", "O1": "1 Pu at 2.18 Å, 3 Tl (2 at 2.46 and 1 at 3.17 Å) and 2 Rb at 3.05 Å", "O2": "1 Pu at 1.94 Å, 2 Tl at 2.76 and 2.80 Å and 2 Rb at 2.80 and 2.93 Å"}, "shortest_distances_of_other_pairs_Å": {"Tl–Tl": 3.58, "Tl–Pu": 3.64, "Rb–Tl": 3.79, "Rb–Rb": 3.87, "Rb–Pu": 3.96}, "lowest_mixture_of_other_formulas": [{"formula": "Rb2PuO4", "space_group": "I4/mmm", "share_of_atoms": 0.583, "formation_energy_eV_per_atom": -2.46, "structure_is_from": "the Materials Project"}, {"formula": "Tl4O3", "space_group": "P2_1/m", "share_of_atoms": 0.292, "formation_energy_eV_per_atom": -0.727, "structure_is_from": "the Materials Project"}, {"formula": "Tl2O", "space_group": "R-3m", "share_of_atoms": 0.125, "formation_energy_eV_per_atom": -0.664, "structure_is_from": "the Materials Project"}], "energy_above_that_mixture_meV_per_atom": 25}, "notes_on_the_results": {"notes": ["Another state ties with parallel spins, which are shown by convention.", "The lowest orders that were compared lie within 1 meV per magnetic atom of each other, so in this method the crystal would order only below about 10 K, if at all, unless other pairs of spins couple more strongly.", "Through its 6 O, Tl1 shares edges with 4 Tl and 2 Pu, and corners with 2 Pu. Through its 4 O, Tl2 shares edges with 3 Tl and 2 Pu. Through its 6 O, Pu shares edges with 6 Tl, and corners with 2 Tl. That count leaves out Rb.", "The magnetic order is undecided, since the lowest states are too close to rank with confidence.", "The gap depends on the order: in r²SCAN and on the same k-points, another state, with opposed spins and no net moment, has a gap that is 0.05 eV wider.", "The band gap is direct, at Γ. Both edges of the gap belong to the majority spin. r²SCAN puts the filled 5f levels of plutonium too high and the empty ones too low, so the real gap may be much wider than r²SCAN's, as it was by 1.5 to 2 eV in our tests of three dioxides."]}, "run_times": {"relaxation_and_ground_state": ["The learned potential PET-OMat, first guess at the structure, which DFT may not use (12 atoms): 13 s on 4 vCPUs (AMD EPYC).", "r²SCAN single point, 10 runs: from 14 s (12 atoms, 3×3×3 k-mesh, light settings) to 75 s (24 atoms, 12 k-points, spin-polarised, light settings) on 4 vCPUs (Intel Xeon), summing to 7.2 min.", "r²SCAN single point, 11 runs (spin-polarised): from 16 s (24 atoms, 18 k-points, light settings) to 53 s (24 atoms, 12 k-points, light settings) on 16 vCPUs (Intel Xeon), summing to 5.2 min.", "r²SCAN relaxation (12 atoms, 36 k-points, spin-polarised, 9 steps): 40 s on 16 vCPUs (Intel Xeon).", "r²SCAN single point with band energies, 2 runs (12 atoms, 192 k-points, spin-polarised): 42 s (bands at 5 k-points) and 55 s (bands at 97 k-points) on 16 vCPUs (Intel Xeon).", "r²SCAN single point with band energies (12 atoms, 3×3×3 k-mesh, bands at 11 k-points, spin-polarised): 43 s on 4 vCPUs (Intel Xeon).", "r²SCAN+SOC single point with band energies, 2 runs (12 atoms, 3×3×3 k-mesh): 58 s (bands at 11 k-points) and 4.7 min (with a search for the band edges over many further k-points) on 16 vCPUs (Intel Xeon).", "Together these used 4.0 vCPU-hours."]}}